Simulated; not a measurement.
{"formula": "LaMnCuC", "space_group": "P4/nmm", "property": "electric field gradients and quadrupole couplings", "method": {"name": "r²SCAN", "program": "dft", "known_error": "In our tests on 74 crystals, none a known magnet or with a U, 83 quadrupole couplings lay typically 10% from the measured ones, but small ones can be far off, and in four salts with nearly degenerate d orbitals Fe's Mössbauer splittings were mostly 1.6 to 3 times too large."}, "notes": ["The gradients are for atoms at rest. Vzz is the tensor's principal value of largest size. A coupling is the size of eQVzz/h, for the isotope's tabulated quadrupole moment Q (Stone, IAEA, INDC(NDS)-0833, 2021).", "The gradients are those of the magnetic state, whose order, uneven filling of the orbitals or slight distortion can give a site a gradient or an asymmetry that the structure's symmetry forbids. Where it makes a site's atoms differ, the largest is given. An NQR line leaves out the hyperfine field of that order, which would split it.", "The remaining notes are on the crystal's structure and ground state.", "r²SCAN can give a metal moments that are too large, or that the real one lacks, and can choose the wrong order."], "caution": "Some of these results are doubtful; see the notes after them.", "structure": {"origin_choice": 2, "cell": {"a": 3.45, "c": 10.577}, "sites": [["La", "2c", 0.25, 0.25, 0.2491], ["Mn", "2a", 0.75, 0.25, 0], ["Cu", "2b", 0.75, 0.25, 0.5], ["C", "2c", 0.25, 0.25, 0.8864]], "relaxed_in": "r²SCAN", "starting_structure": "a calculated one from the Alexandria database"}, "values": {"sites": {"La": {"Vzz_1e21_V_per_m2": -15.0, "asymmetry": 0.0, "isotope": "139La", "quadrupole_coupling_size_MHz": 74.6, "highest_NQR_line_MHz": 16.0}, "Mn": {"Vzz_1e21_V_per_m2": 4.08, "asymmetry": 0.0, "isotope": "55Mn", "quadrupole_coupling_size_MHz": 32.6, "highest_NQR_line_MHz": 9.78}, "Cu": {"Vzz_1e21_V_per_m2": 7.62, "asymmetry": 0.0, "Vzz_axis": "along c", "isotope": "63Cu", "quadrupole_coupling_size_MHz": 40.5, "highest_NQR_line_MHz": 20.3}, "C": {"Vzz_1e21_V_per_m2": -0.19, "asymmetry": 0.0}}}, "ground_state": {"method": "r²SCAN", "program": "dft", "energy_above_hull_meV_per_atom": 148, "magnetic_order": "antiferromagnetic"}, "notes_on_the_results": {"notes": ["By Löwdin's projections, Cu's d orbitals hold 9.75 electrons, and dxy + dx²−y² − (dxz + dyz)/2 − dz² is +0.02, with z along the axis of Vzz. These counts move charge from anions to cations, so they compare only between sites with like neighbours, and to about 0.03 electron. A positive imbalance makes Vzz more positive, but uneven p orbitals, which aren't counted, often outweigh it.", "At La, Mn and C, a coarser mesh of k-points may change the gradient by up to a quarter, or by 0.04 × 10²¹ V/m² where it is small."]}, "run_times": {"this_property": ["r²SCAN single point with electric field gradients, 2 runs (8 atoms, spin-polarised): 87 s (1,452 k-points) and 2.6 min (3,240 k-points) on 16 vCPUs (Intel Xeon).", "r²SCAN single point (8 atoms, 726 k-points, spin-polarised): 3.9 min on 4 vCPUs (Intel Xeon).", "Together these used 80 vCPU-minutes."]}}